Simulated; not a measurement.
{"material": "amorphous Al₀.₉Er₀.₁O₁.₅ on GaN", "family": "amorphous insulators on GaN and silicon carbide", "design": {"channel": "GaN", "host": "Al", "guest": "Er", "share": 0.1, "nitrogen": 0}, "what": "one periodic stack of amorphous Al₀.₉Er₀.₁O₁.₅ and GaN(0001), with two interfaces", "formula": "Al45Er5Ga120H18N120O84", "method": "Quenched from the melt with the learned potential PET-MAD, and partly relaxed in r²SCAN (our DFT code) with the channel's inner planes held. The barriers use this stack's line-up, HSE06 edges for the channel, and dielectric-dependent PBE0 edges for the vibrating glass. The channel is two mirrored halves, whose backs are capped with hydrogen and face each other across a gap.", "check_against_measurements": {"summary": "Barriers for holes were compared with 18 photoemission values from three groups, mostly of simple oxides on GaN. A change of insulator within one group's values was 0.63 eV off, against 1.03 eV for predicting no change, but among the metal oxides alone it was hardly better than predicting no change. Barriers for electrons failed the same check (1.6 eV off, no better than no change), and oxynitrides, the interface's own dipole and the other properties are unchecked.", "properties": {"barrier for holes": {"bar": "missed, with an error in a change of 0.63 eV, where 0.5 was allowed and predicting no change gives 1.03", "least_change_taken_as_resolved": "0.65 eV"}}, "failed": {"barrier for electrons": "an error in a change of 1.63 eV, against a bar of 0.50 and 1.60 for predicting no change"}}, "known_limit": "Against 12 measured cases on GaN and SiC, ten of this method's conduction edges were within about 0.8 eV, as often high as low. MgO's was about 3 eV too low, and that of an oxide of Al and Ti 1.5 eV too high. So a change in the barrier for electrons between insulators was no better than predicting none. Where our DFT code holds a lanthanide's 4f shell in the core, it uses pslibrary's PAW files with an added f projector. That projector was set by agreement with VASP, so a repeat in VASP isn't wholly independent.", "caveats": ["The learned potential treated Er as Y. DFT has Er with its 4f shell in the core, so the edges leave out any 4f levels.", "By our own rule, a cell is partly crystallised if its cations' strongest Bragg peak is over half a perfect crystal's. Glassy ones have 0.15 to 0.4 of it, and some lie between.", "The hybrid's gaps of these glasses can miss those of real films by about 2 eV either way. Silica's is 9.9 eV against a measured 8.9 (Afanas'ev and Stesmans, 2000), and MgO's barriers on GaN are 2.3 eV for holes and 0.1 for electrons, against a measured 1.2 and 2.8 (Supardan and colleagues, 2019)."], "against_photoemission": "This very pair wasn't compared. In the check's Al₂O₃ on GaN, the insulator's conduction edge over the channel's valence edge is 0.13 eV above the median of 3 series of measurements (whose values span 0.8 eV), and the barrier for holes is within 0.1 eV of the median of 2 series of measurements (whose values span 0.8 eV). This design may miss by another amount.", "quench_ps": 13.8, "partly_crystallised": false, "strongest_bragg_peak_of_the_cations": 0.242, "barriers_ev": {"electrons": 2.202, "holes": 1.8}, "r2scan_gap_at_one_k_point_ev": 1.861, "largest_force_left_ev_angstrom": 0.099, "structure_from_learned_potential": {"lattice_angstrom": [[9.567, 5.524, 0.0], [-9.567, 5.524, 0.0], [0.0, 0.0, 45.177]], "sites_fractional": [["Ga", 0.9975, 0.5019, 0.6196], ["Ga", 0.1635, 0.8326, 0.6229], ["Ga", 0.9983, 0.9988, 0.6217], ["Ga", 0.1625, 0.3289, 0.621], ["Ga", 0.3331, 0.6693, 0.623], ["Ga", 0.3289, 0.1634, 0.6193], ["Ga", 0.497, 0.4962, 0.6222], ["Ga", 0.6658, 0.8361, 0.6198], ["Ga", 0.4932, 0.0002, 0.6197], ["Ga", 0.6653, 0.3352, 0.6186], ["Ga", 0.8333, 0.6678, 0.6232], ["Ga", 0.8302, 0.1702, 0.6234], ["N", 0.1676, 0.6688, 0.6079], ["N", 0.3265, 0.996, 0.6058], ["N", 0.163, 0.1648, 0.6061], ["N", 0.3313, 0.5004, 0.6089], ["N", 0.4965, 0.833, 0.6065], ["N", 0.4955, 0.3314, 0.6063], ["N", 0.6643, 0.6656, 0.6082], ["N", 0.8342, 0.0049, 0.6076], ["N", 0.6634, 0.1653, 0.607], ["N", 0.8329, 0.5043, 0.6056], ["N", 0.998, 0.8319, 0.6078], ["N", 0.998, 0.3332, 0.6072], ["Ga", 0.1675, 0.6677, 0.5642], ["Ga", 0.332, 0.9989, 0.5632], ["Ga", 0.1658, 0.1661, 0.5633], ["Ga", 0.3332, 0.5004, 0.5645], ["Ga", 0.4991, 0.8329, 0.5636], ["Ga", 0.4992, 0.3332, 0.5633], ["Ga", 0.6668, 0.6662, 0.5643], ["Ga", 0.8342, 0.0015, 0.5641], ["Ga", 0.6668, 0.1662, 0.5636], ["Ga", 0.8337, 0.5016, 0.5632], ["Ga", 0.9998, 0.8328, 0.5643], ["Ga", 0.9995, 0.3328, 0.5639], ["N", 0.0, 0.5, 0.5494], ["N", 0.1667, 0.8333, 0.5494], ["N", 0.0, 0.0, 0.5494], ["N", 0.1667, 0.3333, 0.5494], ["N", 0.3333, 0.6667, 0.5494], ["N", 0.3333, 0.1667, 0.5494], ["N", 0.5, 0.5, 0.5494], ["N", 0.6667, 0.8333, 0.5494], ["N", 0.5, 0.0, 0.5494], ["N", 0.6667, 0.3333, 0.5494], ["N", 0.8333, 0.6667, 0.5494], ["N", 0.8333, 0.1667, 0.5494], ["Ga", 0.0, 0.5, 0.5061], ["Ga", 0.1667, 0.8333, 0.5061], ["Ga", 0.0, 0.0, 0.5061], ["Ga", 0.1667, 0.3333, 0.5061], ["Ga", 0.3333, 0.6667, 0.5061], ["Ga", 0.3333, 0.1667, 0.5061], ["Ga", 0.5, 0.5, 0.5061], ["Ga", 0.6667, 0.8333, 0.5061], ["Ga", 0.5, 0.0, 0.5061], ["Ga", 0.6667, 0.3333, 0.5061], ["Ga", 0.8333, 0.6667, 0.5061], ["Ga", 0.8333, 0.1667, 0.5061], ["N", 0.1667, 0.6667, 0.4919], ["N", 0.3333, 1.0, 0.4919], ["N", 0.1667, 0.1667, 0.4919], ["N", 0.3333, 0.5, 0.4919], ["N", 0.5, 0.8333, 0.4919], ["N", 0.5, 0.3333, 0.4919], ["N", 0.6667, 0.6667, 0.4919], ["N", 0.8333, 1.0, 0.4919], ["N", 0.6667, 0.1667, 0.4919], ["N", 0.8333, 0.5, 0.4919], ["N", 0.0, 0.8333, 0.4919], ["N", 1.0, 0.3333, 0.4919], ["Ga", 0.1667, 0.6667, 0.4486], ["Ga", 0.3333, 1.0, 0.4486], ["Ga", 0.1667, 0.1667, 0.4486], ["Ga", 0.3333, 0.5, 0.4486], ["Ga", 0.5, 0.8333, 0.4486], ["Ga", 0.5, 0.3333, 0.4486], ["Ga", 0.6667, 0.6667, 0.4486], ["Ga", 0.8333, 1.0, 0.4486], ["Ga", 0.6667, 0.1667, 0.4486], ["Ga", 0.8333, 0.5, 0.4486], ["Ga", 0.0, 0.8333, 0.4486], ["Ga", 1.0, 0.3333, 0.4486], ["N", 0.0, 0.5, 0.4344], ["N", 0.1667, 0.8333, 0.4344], ["N", 0.0, 0.0, 0.4344], ["N", 0.1667, 0.3333, 0.4344], ["N", 0.3333, 0.6667, 0.4344], ["N", 0.3333, 0.1667, 0.4344], ["N", 0.5, 0.5, 0.4344], ["N", 0.6667, 0.8333, 0.4344], ["N", 0.5, 0.0, 0.4344], ["N", 0.6667, 0.3333, 0.4344], ["N", 0.8333, 0.6667, 0.4344], ["N", 0.8333, 0.1667, 0.4344], ["Ga", 0.0, 0.5, 0.3911], ["Ga", 0.1667, 0.8333, 0.3911], ["Ga", 0.0, 0.0, 0.3911], ["Ga", 0.1667, 0.3333, 0.3911], ["Ga", 0.3333, 0.6667, 0.3911], ["Ga", 0.3333, 0.1667, 0.3911], ["Ga", 0.5, 0.5, 0.3911], ["Ga", 0.6667, 0.8333, 0.3911], ["Ga", 0.5, 0.0, 0.3911], ["Ga", 0.6667, 0.3333, 0.3911], ["Ga", 0.8333, 0.6667, 0.3911], ["Ga", 0.8333, 0.1667, 0.3911], ["N", 0.1667, 0.6667, 0.3769], ["N", 0.3333, 1.0, 0.3769], ["N", 0.1667, 0.1667, 0.3769], ["N", 0.3333, 0.5, 0.3769], ["N", 0.5, 0.8333, 0.3769], ["N", 0.5, 0.3333, 0.3769], ["N", 0.6667, 0.6667, 0.3769], ["N", 0.8333, 1.0, 0.3769], ["N", 0.6667, 0.1667, 0.3769], ["N", 0.8333, 0.5, 0.3769], ["N", 0.0, 0.8333, 0.3769], ["N", 1.0, 0.3333, 0.3769], ["H", 0.3333, 1.0, 0.3544], ["H", 0.1667, 0.1667, 0.3544], ["H", 0.3333, 0.5, 0.3544], ["H", 0.5, 0.8333, 0.3544], ["H", 0.6667, 0.6667, 0.3544], ["H", 0.6667, 0.1667, 0.3544], ["H", 0.8333, 0.5, 0.3544], ["H", 0.0, 0.8333, 0.3544], ["H", 1.0, 0.3333, 0.3544], ["Ga", 0.0019, 0.5057, 0.9991], ["Ga", 0.1668, 0.8375, 0.0008], ["Ga", 0.0021, 0.0039, 0.0024], ["Ga", 0.1655, 0.3383, 0.9987], ["Ga", 0.3316, 0.6602, 0.9969], ["Ga", 0.3354, 0.1704, 0.0077], ["Ga", 0.4952, 0.4964, 0.9981], ["Ga", 0.6711, 0.8323, 0.9993], ["Ga", 0.4996, 0.9979, 0.0013], ["Ga", 0.6765, 0.3437, 0.9984], ["Ga", 0.8343, 0.6707, 0.0025], ["Ga", 0.832, 0.1673, 0.0011], ["N", 0.1713, 0.6716, 0.0129], ["N", 0.336, 0.0024, 0.0149], ["N", 0.1697, 0.1738, 0.0146], ["N", 0.3317, 0.4985, 0.0143], ["N", 0.4994, 0.8294, 0.0128], ["N", 0.5055, 0.3354, 0.0138], ["N", 0.6625, 0.6634, 0.0137], ["N", 0.8334, 0.0007, 0.0152], ["N", 0.6641, 0.1697, 0.0134], ["N", 0.8384, 0.5054, 0.0151], ["N", 0.0029, 0.8374, 0.0159], ["N", 0.998, 0.3364, 0.0139], ["Ga", 0.1677, 0.6666, 0.0567], ["Ga", 0.3337, 0.9987, 0.0587], ["Ga", 0.1655, 0.1682, 0.0585], ["Ga", 0.3332, 0.5, 0.057], ["Ga", 0.4995, 0.8313, 0.0567], ["Ga", 0.5033, 0.3363, 0.0578], ["Ga", 0.6656, 0.6663, 0.0572], ["Ga", 0.8325, 0.9997, 0.0579], ["Ga", 0.6666, 0.1678, 0.0572], ["Ga", 0.8347, 0.5004, 0.0578], ["Ga", 0.0005, 0.8336, 0.0584], ["Ga", 1.0, 0.3342, 0.0572], ["N", 0.0, 0.5, 0.0717], ["N", 0.1667, 0.8333, 0.0717], ["N", 0.0, 0.0, 0.0717], ["N", 0.1667, 0.3333, 0.0717], ["N", 0.3333, 0.6667, 0.0717], ["N", 0.3333, 0.1667, 0.0717], ["N", 0.5, 0.5, 0.0717], ["N", 0.6667, 0.8333, 0.0717], ["N", 0.5, 0.0, 0.0717], ["N", 0.6667, 0.3333, 0.0717], ["N", 0.8333, 0.6667, 0.0717], ["N", 0.8333, 0.1667, 0.0717], ["Ga", 0.0, 0.5, 0.115], ["Ga", 0.1667, 0.8333, 0.115], ["Ga", 0.0, 0.0, 0.115], ["Ga", 0.1667, 0.3333, 0.115], ["Ga", 0.3333, 0.6667, 0.115], ["Ga", 0.3333, 0.1667, 0.115], ["Ga", 0.5, 0.5, 0.115], ["Ga", 0.6667, 0.8333, 0.115], ["Ga", 0.5, 0.0, 0.115], ["Ga", 0.6667, 0.3333, 0.115], ["Ga", 0.8333, 0.6667, 0.115], ["Ga", 0.8333, 0.1667, 0.115], ["N", 0.1667, 0.6667, 0.1291], ["N", 0.3333, 1.0, 0.1291], ["N", 0.1667, 0.1667, 0.1291], ["N", 0.3333, 0.5, 0.1291], ["N", 0.5, 0.8333, 0.1291], ["N", 0.5, 0.3333, 0.1291], ["N", 0.6667, 0.6667, 0.1291], ["N", 0.8333, 1.0, 0.1291], ["N", 0.6667, 0.1667, 0.1291], ["N", 0.8333, 0.5, 0.1291], ["N", 0.0, 0.8333, 0.1291], ["N", 1.0, 0.3333, 0.1291], ["Ga", 0.1667, 0.6667, 0.1725], ["Ga", 0.3333, 1.0, 0.1725], ["Ga", 0.1667, 0.1667, 0.1725], ["Ga", 0.3333, 0.5, 0.1725], ["Ga", 0.5, 0.8333, 0.1725], ["Ga", 0.5, 0.3333, 0.1725], ["Ga", 0.6667, 0.6667, 0.1725], ["Ga", 0.8333, 1.0, 0.1725], ["Ga", 0.6667, 0.1667, 0.1725], ["Ga", 0.8333, 0.5, 0.1725], ["Ga", 0.0, 0.8333, 0.1725], ["Ga", 1.0, 0.3333, 0.1725], ["N", 0.0, 0.5, 0.1866], ["N", 0.1667, 0.8333, 0.1866], ["N", 0.0, 0.0, 0.1866], ["N", 0.1667, 0.3333, 0.1866], ["N", 0.3333, 0.6667, 0.1866], ["N", 0.3333, 0.1667, 0.1866], ["N", 0.5, 0.5, 0.1866], ["N", 0.6667, 0.8333, 0.1866], ["N", 0.5, 0.0, 0.1866], ["N", 0.6667, 0.3333, 0.1866], ["N", 0.8333, 0.6667, 0.1866], ["N", 0.8333, 0.1667, 0.1866], ["Ga", 0.0, 0.5, 0.23], ["Ga", 0.1667, 0.8333, 0.23], ["Ga", 0.0, 0.0, 0.23], ["Ga", 0.1667, 0.3333, 0.23], ["Ga", 0.3333, 0.6667, 0.23], ["Ga", 0.3333, 0.1667, 0.23], ["Ga", 0.5, 0.5, 0.23], ["Ga", 0.6667, 0.8333, 0.23], ["Ga", 0.5, 0.0, 0.23], ["Ga", 0.6667, 0.3333, 0.23], ["Ga", 0.8333, 0.6667, 0.23], ["Ga", 0.8333, 0.1667, 0.23], ["N", 0.1667, 0.6667, 0.2441], ["N", 0.3333, 1.0, 0.2441], ["N", 0.1667, 0.1667, 0.2441], ["N", 0.3333, 0.5, 0.2441], ["N", 0.5, 0.8333, 0.2441], ["N", 0.5, 0.3333, 0.2441], ["N", 0.6667, 0.6667, 0.2441], ["N", 0.8333, 1.0, 0.2441], ["N", 0.6667, 0.1667, 0.2441], ["N", 0.8333, 0.5, 0.2441], ["N", 0.0, 0.8333, 0.2441], ["N", 1.0, 0.3333, 0.2441], ["H", 0.3333, 1.0, 0.2667], ["H", 0.1667, 0.1667, 0.2667], ["H", 0.3333, 0.5, 0.2667], ["H", 0.5, 0.8333, 0.2667], ["H", 0.6667, 0.6667, 0.2667], ["H", 0.6667, 0.1667, 0.2667], ["H", 0.8333, 0.5, 0.2667], ["H", 0.0, 0.8333, 0.2667], ["H", 1.0, 0.3333, 0.2667], ["O", 0.0053, 0.7277, 0.921], ["Al", 0.8354, 0.3635, 0.6781], ["O", 0.2811, 0.3738, 0.8511], ["O", 0.8738, 0.8466, 0.7116], ["O", 0.4697, 0.9685, 0.7635], ["O", 0.4867, 0.9712, 0.9586], ["Al", 0.1956, 0.1512, 0.7387], ["Al", 0.721, 0.8177, 0.9179], ["Al", 0.8813, 0.3275, 0.7414], ["O", 0.9747, 0.3826, 0.7067], ["Al", 0.2555, 0.3489, 0.8087], ["Al", 0.3981, 0.5343, 0.9329], ["Al", 0.6573, 0.0456, 0.8797], ["O", 0.0268, 0.7054, 0.7163], ["O", 0.6699, 0.1916, 0.9043], ["Al", 0.8389, 0.3086, 0.8887], ["Al", 0.7695, 0.8463, 0.8495], ["Al", 0.3559, 0.0261, 0.8819], ["O", 0.4829, 0.9853, 0.8657], ["Al", 0.7683, 0.3672, 0.8228], ["Al", 0.9994, 0.8215, 0.6903], ["Al", 0.4695, 0.2425, 0.7813], ["Al", 0.3205, 0.9755, 0.7491], ["O", 0.5802, 0.9079, 0.7094], ["O", 0.7575, 0.4437, 0.706], ["Er", 0.8131, 0.0037, 0.6937], ["Al", 0.2577, 0.5116, 0.8673], ["O", 0.656, 0.8672, 0.6593], ["O", 0.8028, 0.5457, 0.8223], ["O", 0.597, 0.4777, 0.8589], ["O", 0.6811, 0.853, 0.9584], ["O", 0.1687, 0.5889, 0.745], ["O", 0.8785, 0.301, 0.816], ["O", 0.1135, 0.494, 0.8476], ["Er", 0.5707, 0.3226, 0.9211], ["O", 0.2561, 0.4626, 0.709], ["O", 0.7483, 0.7689, 0.8145], ["Al", 0.7871, 0.6492, 0.7955], ["O", 0.4541, 0.977, 0.6603], ["Al", 0.6517, 0.9936, 0.9467], ["O", 0.1592, 0.9486, 0.8769], ["O", 0.7906, 0.3892, 0.8615], ["O", 0.2367, 0.4912, 0.7952], ["O", 0.435, 0.6497, 0.8616], ["Al", 0.7958, 0.5539, 0.8664], ["Al", 0.092, 0.3249, 0.6943], ["O", 0.9325, 0.9999, 0.852], ["Al", 0.0341, 0.0015, 0.8817], ["Al", 0.0029, 0.8571, 0.945], ["O", 0.0007, 0.9905, 0.6628], ["Er", 0.1478, 0.6271, 0.6948], ["O", 0.2477, 0.5032, 0.9073], ["Al", 0.682, 0.5091, 0.6794], ["O", 0.4264, 0.4167, 0.903], ["O", 0.0086, 0.5295, 0.9577], ["Al", 0.872, 0.5625, 0.9405], ["O", 0.3478, 0.6947, 0.6651], ["O", 0.4007, 0.3225, 0.8067], ["O", 0.9745, 0.355, 0.914], ["O", 0.0226, 0.0332, 0.7593], ["O", 0.7485, 0.1608, 0.7301], ["Al", 0.5454, 0.587, 0.8798], ["Al", 0.5021, 0.8542, 0.6745], ["O", 0.3085, 0.2583, 0.7081], ["O", 0.1607, 0.9971, 0.7071], ["O", 0.7119, 0.3992, 0.9593], ["O", 0.2815, 0.8427, 0.9046], ["O", 0.5084, 0.4753, 0.6632], ["Al", 0.4961, 0.323, 0.8387], ["O", 0.0174, 0.0105, 0.9624], ["O", 0.861, 0.6989, 0.9623], ["O", 0.4577, 0.4547, 0.9594], ["Al", 0.568, 0.0371, 0.7306], ["Al", 0.2959, 0.2805, 0.8814], ["O", 0.9266, 0.7392, 0.7706], ["Er", 0.9764, 0.1565, 0.9317], ["O", 0.1323, 0.1698, 0.8966], ["Al", 0.0361, 0.658, 0.7567], ["O", 0.8311, 0.1985, 0.6646], ["Al", 0.0502, 0.4221, 0.8023], ["O", 0.5557, 0.6674, 0.9158], ["Al", 0.4683, 0.8222, 0.8441], ["Al", 0.0039, 0.1635, 0.7774], ["O", 0.1582, 0.8316, 0.6659], ["Al", 0.6931, 0.8741, 0.7928], ["Al", 0.2451, 0.4749, 0.7513], ["O", 0.5729, 0.5355, 0.7144], ["O", 0.1953, 0.8205, 0.7639], ["Al", 0.1123, 0.6457, 0.8353], ["O", 0.0712, 0.2335, 0.8143], ["O", 0.5845, 0.2781, 0.7531], ["O", 0.6974, 0.9678, 0.911], ["O", 0.299, 0.1261, 0.6592], ["O", 0.6545, 0.9096, 0.8551], ["O", 0.6907, 0.3651, 0.6582], ["O", 0.718, 0.8124, 0.7582], ["Al", 0.1225, 0.4754, 0.9375], ["O", 0.528, 0.8218, 0.8065], ["O", 0.1625, 0.2954, 0.6615], ["Al", 0.3318, 0.9404, 0.9379], ["O", 0.9942, 0.3139, 0.7664], ["O", 0.8347, 0.1696, 0.8671], ["O", 0.2098, 0.2942, 0.7632], ["O", 0.3039, 0.6062, 0.9571], ["O", 0.9921, 0.5004, 0.6602], ["O", 0.0416, 0.161, 0.709], ["Al", 0.1618, 0.1336, 0.681], ["Al", 0.4014, 0.4325, 0.6966], ["O", 0.4053, 0.0154, 0.7138], ["O", 0.7725, 0.5088, 0.9067], ["Al", 0.5869, 0.6344, 0.7468], ["O", 0.8316, 0.6691, 0.6649], ["O", 0.1228, 0.3315, 0.9588], ["O", 0.0054, 0.6688, 0.8622], ["O", 0.6593, 0.5469, 0.7682], ["O", 0.4251, 0.6112, 0.7552], ["O", 0.5857, 0.2653, 0.815], ["O", 0.3102, 0.1173, 0.7636], ["O", 0.8321, 0.047, 0.7981], ["O", 0.39, 0.1986, 0.8661], ["O", 0.8711, 0.4716, 0.757], ["Er", 0.3303, 0.7407, 0.7815], ["Al", 0.7064, 0.4446, 0.743], ["O", 0.183, 0.8913, 0.961], ["Al", 0.3132, 0.9976, 0.6804], ["O", 0.8011, 0.1376, 0.9611], ["Al", 0.8999, 0.1504, 0.8323], ["Al", 0.1107, 0.779, 0.8907], ["O", 0.9171, 0.9147, 0.9137], ["O", 0.3877, 0.1008, 0.9196], ["Al", 0.9019, 0.8597, 0.7494], ["O", 0.2907, 0.7691, 0.8327], ["O", 0.0622, 0.5923, 0.7984], ["O", 0.7372, 0.7227, 0.8773]]}, "structure_after_r2scan": {"lattice_angstrom": [[9.567, 5.524, 0.0], [-9.567, 5.524, 0.0], [0.0, 0.0, 45.177]], "sites_fractional": [["Ga", 0.9996, 0.5007, 0.6201], ["Ga", 0.1647, 0.8311, 0.623], ["Ga", 0.9993, 0.9984, 0.6213], ["Ga", 0.1641, 0.3273, 0.6211], ["Ga", 0.3344, 0.668, 0.6231], ["Ga", 0.3303, 0.1612, 0.6195], ["Ga", 0.4982, 0.4944, 0.622], ["Ga", 0.6679, 0.8351, 0.6194], ["Ga", 0.4949, 0.9988, 0.6198], ["Ga", 0.6671, 0.3339, 0.6188], ["Ga", 0.8349, 0.6661, 0.6233], ["Ga", 0.832, 0.1687, 0.6236], ["N", 0.169, 0.6677, 0.6079], ["N", 0.3281, 0.9943, 0.6058], ["N", 0.1652, 0.164, 0.606], ["N", 0.3325, 0.4992, 0.6089], ["N", 0.4978, 0.8317, 0.6064], ["N", 0.4971, 0.3295, 0.6063], ["N", 0.666, 0.6641, 0.6082], ["N", 0.8355, 0.0043, 0.6072], ["N", 0.6651, 0.1641, 0.6071], ["N", 0.8351, 0.5032, 0.6058], ["N", 0.9993, 0.8309, 0.6078], ["N", 0.9997, 0.3321, 0.6073], ["Ga", 0.1676, 0.6675, 0.5643], ["Ga", 0.3321, 0.9987, 0.5633], ["Ga", 0.1662, 0.1662, 0.5634], ["Ga", 0.3333, 0.5003, 0.5646], ["Ga", 0.4991, 0.8328, 0.5636], ["Ga", 0.4994, 0.3328, 0.5634], ["Ga", 0.6671, 0.666, 0.5644], ["Ga", 0.8343, 0.0017, 0.5641], ["Ga", 0.667, 0.166, 0.5638], ["Ga", 0.8341, 0.5015, 0.5634], ["Ga", 1.0, 0.8327, 0.5644], ["Ga", 0.9996, 0.3327, 0.5641], ["N", 0.0, 0.5, 0.5494], ["N", 0.1667, 0.8333, 0.5494], ["N", 0.0, 0.0, 0.5494], ["N", 0.1667, 0.3333, 0.5494], ["N", 0.3333, 0.6667, 0.5494], ["N", 0.3333, 0.1667, 0.5494], ["N", 0.5, 0.5, 0.5494], ["N", 0.6667, 0.8333, 0.5494], ["N", 0.5, 0.0, 0.5494], ["N", 0.6667, 0.3333, 0.5494], ["N", 0.8333, 0.6667, 0.5494], ["N", 0.8333, 0.1667, 0.5494], ["Ga", 0.0, 0.5, 0.5061], ["Ga", 0.1667, 0.8333, 0.5061], ["Ga", 0.0, 0.0, 0.5061], ["Ga", 0.1667, 0.3333, 0.5061], ["Ga", 0.3333, 0.6667, 0.5061], ["Ga", 0.3333, 0.1667, 0.5061], ["Ga", 0.5, 0.5, 0.5061], ["Ga", 0.6667, 0.8333, 0.5061], ["Ga", 0.5, 0.0, 0.5061], ["Ga", 0.6667, 0.3333, 0.5061], ["Ga", 0.8333, 0.6667, 0.5061], ["Ga", 0.8333, 0.1667, 0.5061], ["N", 0.1667, 0.6667, 0.4919], ["N", 0.3333, 1.0, 0.4919], ["N", 0.1667, 0.1667, 0.4919], ["N", 0.3333, 0.5, 0.4919], ["N", 0.5, 0.8333, 0.4919], ["N", 0.5, 0.3333, 0.4919], ["N", 0.6667, 0.6667, 0.4919], ["N", 0.8333, 1.0, 0.4919], ["N", 0.6667, 0.1667, 0.4919], ["N", 0.8333, 0.5, 0.4919], ["N", 0.0, 0.8333, 0.4919], ["N", 1.0, 0.3333, 0.4919], ["Ga", 0.1667, 0.6667, 0.4486], ["Ga", 0.3333, 1.0, 0.4486], ["Ga", 0.1667, 0.1667, 0.4486], ["Ga", 0.3333, 0.5, 0.4486], ["Ga", 0.5, 0.8333, 0.4486], ["Ga", 0.5, 0.3333, 0.4486], ["Ga", 0.6667, 0.6667, 0.4486], ["Ga", 0.8333, 1.0, 0.4486], ["Ga", 0.6667, 0.1667, 0.4486], ["Ga", 0.8333, 0.5, 0.4486], ["Ga", 0.0, 0.8333, 0.4486], ["Ga", 1.0, 0.3333, 0.4486], ["N", 0.0, 0.5, 0.4344], ["N", 0.1667, 0.8333, 0.4344], ["N", 0.0, 0.0, 0.4344], ["N", 0.1667, 0.3333, 0.4344], ["N", 0.3333, 0.6667, 0.4344], ["N", 0.3333, 0.1667, 0.4344], ["N", 0.5, 0.5, 0.4344], ["N", 0.6667, 0.8333, 0.4344], ["N", 0.5, 0.0, 0.4344], ["N", 0.6667, 0.3333, 0.4344], ["N", 0.8333, 0.6667, 0.4344], ["N", 0.8333, 0.1667, 0.4344], ["Ga", 0.0, 0.5, 0.3911], ["Ga", 0.1667, 0.8333, 0.3911], ["Ga", 0.0, 0.0, 0.3911], ["Ga", 0.1667, 0.3333, 0.3911], ["Ga", 0.3333, 0.6667, 0.3911], ["Ga", 0.3333, 0.1667, 0.3911], ["Ga", 0.5, 0.5, 0.3911], ["Ga", 0.6667, 0.8333, 0.3911], ["Ga", 0.5, 0.0, 0.3911], ["Ga", 0.6667, 0.3333, 0.3911], ["Ga", 0.8333, 0.6667, 0.3911], ["Ga", 0.8333, 0.1667, 0.3911], ["N", 0.1667, 0.6667, 0.3769], ["N", 0.3333, 1.0, 0.3769], ["N", 0.1667, 0.1667, 0.3769], ["N", 0.3333, 0.5, 0.3769], ["N", 0.5, 0.8333, 0.3769], ["N", 0.5, 0.3333, 0.3769], ["N", 0.6667, 0.6667, 0.3769], ["N", 0.8333, 1.0, 0.3769], ["N", 0.6667, 0.1667, 0.3769], ["N", 0.8333, 0.5, 0.3769], ["N", 0.0, 0.8333, 0.3769], ["N", 1.0, 0.3333, 0.3769], ["H", 0.3333, 1.0, 0.3544], ["H", 0.1667, 0.1667, 0.3544], ["H", 0.3333, 0.5, 0.3544], ["H", 0.5, 0.8333, 0.3544], ["H", 0.6667, 0.6667, 0.3544], ["H", 0.6667, 0.1667, 0.3544], ["H", 0.8333, 0.5, 0.3544], ["H", 0.0, 0.8333, 0.3544], ["H", 1.0, 0.3333, 0.3544], ["Ga", 0.0018, 0.5045, 0.9982], ["Ga", 0.1671, 0.8378, 0.0004], ["Ga", 0.0011, 0.0024, 0.0016], ["Ga", 0.1662, 0.3376, 0.9982], ["Ga", 0.3309, 0.6587, 0.9959], ["Ga", 0.3355, 0.171, 0.0068], ["Ga", 0.4949, 0.4973, 0.9983], ["Ga", 0.6692, 0.8327, 0.0002], ["Ga", 0.4994, 0.9978, 0.0014], ["Ga", 0.6749, 0.3427, 0.9972], ["Ga", 0.8337, 0.6693, 0.0019], ["Ga", 0.8334, 0.1681, 0.0007], ["N", 0.1709, 0.6712, 0.0125], ["N", 0.3359, 0.0028, 0.0147], ["N", 0.1688, 0.1724, 0.0142], ["N", 0.3305, 0.4983, 0.0144], ["N", 0.4976, 0.8287, 0.0131], ["N", 0.5055, 0.3357, 0.0137], ["N", 0.6635, 0.6642, 0.0138], ["N", 0.8339, 0.0011, 0.0152], ["N", 0.6648, 0.1697, 0.0132], ["N", 0.8377, 0.5039, 0.0145], ["N", 0.0024, 0.8365, 0.0155], ["N", 0.999, 0.3366, 0.0137], ["Ga", 0.1676, 0.6665, 0.0563], ["Ga", 0.3336, 0.999, 0.0585], ["Ga", 0.1655, 0.1682, 0.0581], ["Ga", 0.3327, 0.5, 0.0569], ["Ga", 0.4988, 0.8309, 0.0567], ["Ga", 0.5032, 0.336, 0.0576], ["Ga", 0.6658, 0.6662, 0.0572], ["Ga", 0.8329, 1.0, 0.0578], ["Ga", 0.6668, 0.168, 0.0569], ["Ga", 0.8345, 0.5002, 0.0573], ["Ga", 0.0003, 0.8335, 0.058], ["Ga", 0.0001, 0.3344, 0.0569], ["N", 0.0, 0.5, 0.0717], ["N", 0.1667, 0.8333, 0.0717], ["N", 0.0, 0.0, 0.0717], ["N", 0.1667, 0.3333, 0.0717], ["N", 0.3333, 0.6667, 0.0717], ["N", 0.3333, 0.1667, 0.0717], ["N", 0.5, 0.5, 0.0717], ["N", 0.6667, 0.8333, 0.0717], ["N", 0.5, 0.0, 0.0717], ["N", 0.6667, 0.3333, 0.0717], ["N", 0.8333, 0.6667, 0.0717], ["N", 0.8333, 0.1667, 0.0717], ["Ga", 0.0, 0.5, 0.115], ["Ga", 0.1667, 0.8333, 0.115], ["Ga", 0.0, 0.0, 0.115], ["Ga", 0.1667, 0.3333, 0.115], ["Ga", 0.3333, 0.6667, 0.115], ["Ga", 0.3333, 0.1667, 0.115], ["Ga", 0.5, 0.5, 0.115], ["Ga", 0.6667, 0.8333, 0.115], ["Ga", 0.5, 0.0, 0.115], ["Ga", 0.6667, 0.3333, 0.115], ["Ga", 0.8333, 0.6667, 0.115], ["Ga", 0.8333, 0.1667, 0.115], ["N", 0.1667, 0.6667, 0.1291], ["N", 0.3333, 1.0, 0.1291], ["N", 0.1667, 0.1667, 0.1291], ["N", 0.3333, 0.5, 0.1291], ["N", 0.5, 0.8333, 0.1291], ["N", 0.5, 0.3333, 0.1291], ["N", 0.6667, 0.6667, 0.1291], ["N", 0.8333, 1.0, 0.1291], ["N", 0.6667, 0.1667, 0.1291], ["N", 0.8333, 0.5, 0.1291], ["N", 0.0, 0.8333, 0.1291], ["N", 1.0, 0.3333, 0.1291], ["Ga", 0.1667, 0.6667, 0.1725], ["Ga", 0.3333, 1.0, 0.1725], ["Ga", 0.1667, 0.1667, 0.1725], ["Ga", 0.3333, 0.5, 0.1725], ["Ga", 0.5, 0.8333, 0.1725], ["Ga", 0.5, 0.3333, 0.1725], ["Ga", 0.6667, 0.6667, 0.1725], ["Ga", 0.8333, 1.0, 0.1725], ["Ga", 0.6667, 0.1667, 0.1725], ["Ga", 0.8333, 0.5, 0.1725], ["Ga", 0.0, 0.8333, 0.1725], ["Ga", 1.0, 0.3333, 0.1725], ["N", 0.0, 0.5, 0.1866], ["N", 0.1667, 0.8333, 0.1866], ["N", 0.0, 0.0, 0.1866], ["N", 0.1667, 0.3333, 0.1866], ["N", 0.3333, 0.6667, 0.1866], ["N", 0.3333, 0.1667, 0.1866], ["N", 0.5, 0.5, 0.1866], ["N", 0.6667, 0.8333, 0.1866], ["N", 0.5, 0.0, 0.1866], ["N", 0.6667, 0.3333, 0.1866], ["N", 0.8333, 0.6667, 0.1866], ["N", 0.8333, 0.1667, 0.1866], ["Ga", 0.0, 0.5, 0.23], ["Ga", 0.1667, 0.8333, 0.23], ["Ga", 0.0, 0.0, 0.23], ["Ga", 0.1667, 0.3333, 0.23], ["Ga", 0.3333, 0.6667, 0.23], ["Ga", 0.3333, 0.1667, 0.23], ["Ga", 0.5, 0.5, 0.23], ["Ga", 0.6667, 0.8333, 0.23], ["Ga", 0.5, 0.0, 0.23], ["Ga", 0.6667, 0.3333, 0.23], ["Ga", 0.8333, 0.6667, 0.23], ["Ga", 0.8333, 0.1667, 0.23], ["N", 0.1667, 0.6667, 0.2441], ["N", 0.3333, 1.0, 0.2441], ["N", 0.1667, 0.1667, 0.2441], ["N", 0.3333, 0.5, 0.2441], ["N", 0.5, 0.8333, 0.2441], ["N", 0.5, 0.3333, 0.2441], ["N", 0.6667, 0.6667, 0.2441], ["N", 0.8333, 1.0, 0.2441], ["N", 0.6667, 0.1667, 0.2441], ["N", 0.8333, 0.5, 0.2441], ["N", 0.0, 0.8333, 0.2441], ["N", 1.0, 0.3333, 0.2441], ["H", 0.3333, 1.0, 0.2667], ["H", 0.1667, 0.1667, 0.2667], ["H", 0.3333, 0.5, 0.2667], ["H", 0.5, 0.8333, 0.2667], ["H", 0.6667, 0.6667, 0.2667], ["H", 0.6667, 0.1667, 0.2667], ["H", 0.8333, 0.5, 0.2667], ["H", 0.0, 0.8333, 0.2667], ["H", 1.0, 0.3333, 0.2667], ["O", 0.008, 0.723, 0.921], ["Al", 0.8397, 0.3615, 0.6787], ["O", 0.2848, 0.3572, 0.8509], ["O", 0.8807, 0.8392, 0.711], ["O", 0.4777, 0.9557, 0.7637], ["O", 0.4879, 0.9731, 0.959], ["Al", 0.205, 0.1414, 0.7386], ["Al", 0.7199, 0.819, 0.9226], ["Al", 0.8888, 0.3185, 0.742], ["O", 0.9787, 0.3792, 0.707], ["Al", 0.2629, 0.3364, 0.8075], ["Al", 0.4055, 0.5291, 0.931], ["Al", 0.6632, 0.0333, 0.879], ["O", 0.0376, 0.6983, 0.7168], ["O", 0.6773, 0.1847, 0.9032], ["Al", 0.8471, 0.301, 0.8873], ["Al", 0.7773, 0.8307, 0.8481], ["Al", 0.3596, 0.0125, 0.8815], ["O", 0.4888, 0.9725, 0.8656], ["Al", 0.775, 0.3575, 0.8218], ["Al", 0.0042, 0.8082, 0.691], ["Al", 0.4768, 0.2297, 0.781], ["Al", 0.3275, 0.961, 0.7503], ["O", 0.5892, 0.9033, 0.7089], ["O", 0.7626, 0.4421, 0.7062], ["Er", 0.8193, 0.9958, 0.693], ["Al", 0.2658, 0.4982, 0.8662], ["O", 0.6608, 0.8671, 0.6588], ["O", 0.8014, 0.5332, 0.8213], ["O", 0.5954, 0.4454, 0.8611], ["O", 0.6734, 0.8524, 0.9595], ["O", 0.1757, 0.5826, 0.7451], ["O", 0.8841, 0.2896, 0.8151], ["O", 0.12, 0.4786, 0.8469], ["Er", 0.5825, 0.3148, 0.917], ["O", 0.2568, 0.4548, 0.7089], ["O", 0.7549, 0.7625, 0.8122], ["Al", 0.7919, 0.6402, 0.7945], ["O", 0.4561, 0.9734, 0.6603], ["Al", 0.6537, 0.0011, 0.9464], ["O", 0.1589, 0.9377, 0.8773], ["O", 0.8031, 0.3835, 0.8603], ["O", 0.2455, 0.4817, 0.7951], ["O", 0.4448, 0.6318, 0.8606], ["Al", 0.8019, 0.5475, 0.8648], ["Al", 0.0915, 0.3175, 0.6941], ["O", 0.9371, 0.9888, 0.8512], ["Al", 0.0335, 0.9905, 0.8816], ["Al", 0.0012, 0.851, 0.9442], ["O", 0.9989, 0.9938, 0.6621], ["Er", 0.1539, 0.6173, 0.6956], ["O", 0.2557, 0.4999, 0.9065], ["Al", 0.6831, 0.505, 0.6799], ["O", 0.4284, 0.4043, 0.9034], ["O", 0.0084, 0.522, 0.9568], ["Al", 0.873, 0.5565, 0.9397], ["O", 0.3505, 0.6922, 0.6652], ["O", 0.4074, 0.3093, 0.8063], ["O", 0.9823, 0.3472, 0.9129], ["O", 0.0306, 0.0251, 0.7587], ["O", 0.7556, 0.153, 0.7307], ["Al", 0.5595, 0.5734, 0.8784], ["Al", 0.5065, 0.8519, 0.6745], ["O", 0.3111, 0.2518, 0.7078], ["O", 0.1641, 0.9914, 0.7065], ["O", 0.7078, 0.3919, 0.9579], ["O", 0.2846, 0.8368, 0.9049], ["O", 0.5083, 0.4683, 0.6626], ["Al", 0.4979, 0.3023, 0.8382], ["O", 0.0118, 0.004, 0.9615], ["O", 0.86, 0.6932, 0.9618], ["O", 0.4569, 0.458, 0.9601], ["Al", 0.5753, 0.0281, 0.7309], ["Al", 0.299, 0.2657, 0.8816], ["O", 0.9325, 0.7305, 0.7699], ["Er", 0.9816, 0.1551, 0.9309], ["O", 0.133, 0.1581, 0.8972], ["Al", 0.0445, 0.6485, 0.7575], ["O", 0.836, 0.196, 0.6648], ["Al", 0.0591, 0.411, 0.8031], ["O", 0.5738, 0.6593, 0.9142], ["Al", 0.4769, 0.8068, 0.8442], ["Al", 0.0121, 0.1553, 0.7767], ["O", 0.1581, 0.8254, 0.6657], ["Al", 0.6986, 0.8669, 0.7914], ["Al", 0.2488, 0.4653, 0.7515], ["O", 0.5745, 0.5327, 0.713], ["O", 0.2032, 0.8098, 0.7661], ["Al", 0.1206, 0.633, 0.8355], ["O", 0.0776, 0.2244, 0.8136], ["O", 0.59, 0.2689, 0.7525], ["O", 0.6988, 0.9641, 0.912], ["O", 0.2978, 0.118, 0.659], ["O", 0.6601, 0.8895, 0.8569], ["O", 0.6955, 0.3633, 0.6583], ["O", 0.723, 0.8059, 0.7567], ["Al", 0.1285, 0.4717, 0.9367], ["O", 0.5357, 0.8138, 0.8065], ["O", 0.166, 0.2931, 0.6615], ["Al", 0.3327, 0.9383, 0.9377], ["O", 0.0078, 0.3092, 0.7658], ["O", 0.8393, 0.1578, 0.8664], ["O", 0.2192, 0.2847, 0.7634], ["O", 0.3051, 0.6049, 0.9562], ["O", 0.9982, 0.4979, 0.6606], ["O", 0.0415, 0.154, 0.7086], ["Al", 0.1612, 0.1273, 0.6809], ["Al", 0.4019, 0.4262, 0.6961], ["O", 0.4054, 0.9985, 0.7142], ["O", 0.7824, 0.499, 0.9057], ["Al", 0.5909, 0.6272, 0.746], ["O", 0.835, 0.664, 0.6649], ["O", 0.1243, 0.326, 0.9583], ["O", 0.015, 0.6578, 0.8619], ["O", 0.6654, 0.5401, 0.7668], ["O", 0.4294, 0.6039, 0.755], ["O", 0.5914, 0.2497, 0.8144], ["O", 0.3176, 0.1051, 0.7633], ["O", 0.8385, 0.0387, 0.7971], ["O", 0.3873, 0.1792, 0.8652], ["O", 0.877, 0.4615, 0.7574], ["Er", 0.3374, 0.7282, 0.7821], ["Al", 0.7142, 0.4357, 0.7434], ["O", 0.1834, 0.8915, 0.9605], ["Al", 0.3132, 0.9907, 0.6811], ["O", 0.8074, 0.1385, 0.9607], ["Al", 0.9057, 0.1397, 0.8313], ["Al", 0.1128, 0.7691, 0.8906], ["O", 0.9086, 0.9014, 0.9132], ["O", 0.3947, 0.0961, 0.9185], ["Al", 0.9074, 0.8517, 0.7489], ["O", 0.2996, 0.7533, 0.8331], ["O", 0.0685, 0.5799, 0.7988], ["O", 0.7529, 0.6915, 0.8706]]}, "definitions": "The barrier for holes is the channel's valence edge less the insulator's, and that for electrons is the insulator's conduction edge less the channel's. By our own rule, the glass's valence edge passes over one filled level for every 20 anions, which in oxides usually puts it 0.2 to 0.7 eV under the highest, and with nitrogen can put it further. Its conduction edge passes over up to as many empty levels that are spread over fewer than ten atoms.", "run_times": ["r²SCAN and HSE06 on the channel's crystal in our DFT code (4 atoms): 11 s on 16 vCPUs (Intel Xeon).", "melt, quench and vibrations of the glass with PET-MAD, 6 runs (120 atoms): 1,157 to 2,822 s each on 4 vCPUs (AMD EPYC, Intel Xeon).", "r²SCAN relaxation of the glass in our DFT code, 6 runs (120 atoms): 134 to 721 s each on 16 vCPUs (AMD EPYC, Intel Xeon).", "levels of the glass in our DFT code, once with HSE06 and twice with dielectric-dependent PBE0, 6 runs (120 atoms): 161 to 387 s each on 16 vCPUs (AMD EPYC, Intel Xeon).", "melt and quench of the insulator on the channel with PET-MAD, 10 runs (302 atoms): 884 to 2,356 s each on 16 vCPUs (AMD EPYC, Intel Xeon).", "r²SCAN relaxation of the stack in our DFT code, 10 runs (392 atoms): 350 to 906 s each on 16 vCPUs (Intel Xeon)."]}